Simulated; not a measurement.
{"formula": "ZnFeF5", "space_group": "P2_1/c", "property": "magnetic ground state among collinear orders", "method": {"name": "r²SCAN+U (U = 2.5 eV on Fe)", "program": "dft", "known_error": "On oxides and halides with a U in our tests, it told rightly whether a magnet has a net moment or is an antiferromagnet in 158 of 184, missed measured ordered moments by 0.3 μB on average, and gave an order to 10 of 11 that really have none. Its competing phases and elements may have used any of our builds. Put on one zero, their energies agreed within 0.13 meV per atom in nine of ten, but about one magnetic run in fifty ended in another state."}, "notes": ["The moments are spins alone, and a site's is that within a sphere whose radius is about 0.4 of its atom's shortest bond.", "A label such as F1 counts that element's sites, in the structure's order.", "In our tests on five chlorides and bromides, the gap in r²SCAN with a U was up to 1.5 eV too narrow. We have tested no fluoride, whose gap may be several eV too narrow."], "caution": "Some of these results are doubtful; see the notes after them.", "structure": {"cell": {"a": 5.102, "b": 9.712, "c": 7.465, "beta": 108.78}, "sites": [["Zn", "4e", -0.0092, -0.0063, 0.2763], ["Fe", "4e", 0.407, 0.2394, 0.1246], ["F", "4e", 0.1018, 0.1152, 0.1019], ["F", "4e", 0.1537, 0.108, 0.5177], ["F", "4e", 0.2763, 0.6439, 0.8333], ["F", "4e", 0.3603, 0.5874, 0.2794], ["F", "4e", 0.3619, 0.1931, 0.8618]], "relaxed_in": "r²SCAN+U (U = 2.5 eV on Fe)", "starting_structure": "a calculated one from the Alexandria database"}, "values": {"magnetic_order": "antiferromagnetic", "kind_of_order_is_decided_in_this_method": true, "net_moment_μB_per_formula_unit": 0.0, "site_moments_μB": {"Fe": [4.05, -4.05], "F1": [0.09, -0.09], "F2": [0.07, -0.07], "F3": [0.09, -0.09], "F4": [0.1, -0.1]}, "list_of_orders": [{"order": "the ground state's order (spins opposed in all of the Fe–Fe pairs at 3.73 Å, all at 5.06 Å, all at 5.18 Å, none at 5.22 Å and none at 5.59 Å)", "energy_meV_per_magnetic_atom": -33}, {"order": "spins opposed in all of the Fe–Fe pairs at 3.73 Å, none at 5.06 Å, none at 5.18 Å, all at 5.22 Å and all at 5.59 Å", "energy_meV_per_magnetic_atom": -32}, {"order": "spins opposed in all of the Fe–Fe pairs at 3.73 Å, all at 5.06 Å, none at 5.18 Å, 1/3 at 5.22 Å and all at 5.59 Å", "energy_meV_per_magnetic_atom": -32}, {"order": "spins opposed in all of the Fe–Fe pairs at 3.73 Å, none at 5.06 Å, all at 5.18 Å, 2/3 at 5.22 Å and none at 5.59 Å", "energy_meV_per_magnetic_atom": -32}, {"order": "parallel spins", "energy_meV_per_magnetic_atom": 0}]}, "ground_state": {"method": "r²SCAN+U", "program": "dft", "energy_above_hull_meV_per_atom": 54}, "notes_on_the_results": {"notes": ["By their coarse meshes of k-points, the list's energies can be several meV off.", "Spins are opposed in all of the Fe–Fe pairs at 3.74 Å and in all at 5.10 Å. The spins form (1 0 −2) layers 1.1 to 2.3 Å apart, two up and two down. The pairs that F bridges at over 140° are Fe–F–Fe at 3.74 Å (145°), all opposed.", "This is the lowest state found from 15 collinear starts. The list's distances and energies, per Fe, are from rougher runs with fewer k-points, on the structure relaxed from parallel spins. With the two compared states relaxed and with the full k-points, this state lies 36 meV per Fe below parallel spins. The list leaves out further states, from −18.0 up."]}}